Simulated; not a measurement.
{"subject": "Diffusion of one P adatom on monolayer 1T-SnS₂", "series": ["Adatoms on monolayer 1T-SnS₂, in which the adatom changes", "P adatoms on free-standing monolayers, in which the monolayer changes"], "substrate": "The cell has Sn₁₆S₃₂ and one adatom, in 14.62 × 14.62 Å at 60°, and is 18.4 Å high. The sheet is free-standing, with no atom held, and its unstrained r²SCAN+rVV10 lattice constant is 3.655 Å. The clean slab was relaxed in each semilocal method, also from one random shake, which found nothing lower by over 0.02 eV.", "method": {"r²SCAN+rVV10": "Plane-wave PAW in the DFT code, with a cutoff of 450 eV (the middle of a smooth one), 2 × 2 k-points centred on Γ, Gaussian smearing of 0.01 eV extrapolated to zero, and a dipole correction. Spin is collinear, with a free moment. Each site and saddle is converged to 0.03 eV/Å on DFT's own forces, and each saddle's DFT curvature along its path is negative or nearly zero, unless a doubt says otherwise. Forces had an SCF tolerance of 1e-6 eV an atom, which is looser than the default. Each energy had the default, and the program's search for lower electronic states.", "rev-vdW-DF2": "Converged in the same way at its own lattice constant (+0.8%), with a cutoff of 420 eV. r²SCAN+rVV10's points didn't give its barriers, so it had a search of its own, from those paths.", "PBEsol": "Converged in the same way at its own lattice constant (-0.3%), with a cutoff of 420 eV. r²SCAN+rVV10's points didn't give its barriers, so it had a search of its own, from those paths.", "HSE06+D3(BJ)": "Single points on r²SCAN+rVV10's structures, at 420 eV, with the search for lower electronic states. D3 has its published weights, under which its coefficients can jump along a path, so the barriers are HSE06's without it. Only each route's highest saddle was repeated.", "search": "The learned potential PET-MAD-S v1.6.0 and then PET-OMat-S v1.0.0, corrected to this case's 59 r²SCAN+rVV10 points, proposed the structures. From 8 unlike places it found 5 sites and traced 7 paths between sites. Exchange with the surface's atoms isn't covered. Every energy here is DFT's, but which sites a saddle joins, and the stability of each point in other directions, rest on that corrected potential.", "left_out": "The energies have no zero-point or thermal part, and no spin–orbit coupling. The cell is neutral, and the surface has no defects but those named."}, "known_errors": ["Against 87 measured barriers on flat faces, mostly of metals, r²SCAN+rVV10's median error is 26% (0.08 eV), more often too high than too low, which misses our mark of 20%. Between cases that share an adatom or a substrate and differ by over 0.1 eV, it has the right order in 169 of 186 pairs, with a mean error of 47% of the mean difference. The measurements have errors too, and those of different laboratories sometimes differ severalfold. Only 9 of them aren't on metals (Ge(001), Si(001), TiO2(110), graphene), and there the median error is 31% (0.09 eV), or 26% in PBEsol.", "Against 26 measured adsorption energies of metal atoms, nearly all on metals, r²SCAN+rVV10's median error is 26% (0.53 eV; always guessing the measured median gives 15%), and it binds too strongly in 21. That misses our mark of 10%.", "A harder search from other starts, begun on another potential, was made for 10 random cases of this sort. It changed 1 of 8 barriers by over 0.03 eV (+0.03 eV), and 1 more had a value in only one of the searches. Rearranged structures are only met by chance, and it met one over 0.1 eV below the usual search's lowest in none of those cases. In one its lowest site was 0.4 eV (15%) higher.", "In 5 random cases on sheets, a wider cell changed barriers by a mean of 0.01 eV (2% of their mean size) and at most 0.02 eV, and adsorption energies by a mean of 0.03 eV (1% of their mean size) and at most 0.08 eV. In 1 case the larger cell gave no barrier."], "meanings": "An adsorption energy is from the clean slab and the free atom, and is negative where the atom binds. A barrier for hopping is the highest saddle on the lowest route that was found from the adatom's lowest site to a copy of it, less that site's energy. A structure counts as rearranged, and not as a site, if an atom of the slab has left its place, or if the adatom lies over 2 Å below where it would touch the slab from above (by covalent radii).", "doubts": ["Some of these results are doubtful; see the notes after them."], "energies_eV": {"barrier for hopping, in the easiest direction": {"r²SCAN+rVV10": 0.291, "rev-vdW-DF2": 0.525, "PBEsol": 0.544, "HSE06": 0.302}, "adsorption energy": {"r²SCAN+rVV10": -1.254, "rev-vdW-DF2": -1.969, "PBEsol": -2.168, "HSE06+D3(BJ)": -1.247}}, "agreement_between_methods": ["The barrier for hopping spans 0.253 eV among these 4 methods, or 61% of their mean size.", "The adsorption energy spans 0.921 eV among these 4 methods, or 55% of their mean size.", "They agree on the sign of each energy that more than one of them gives."], "rates_per_second": {"about": "At 25, 100, 250 and 400 °C, for crossing one copy of that saddle from the site that its barrier counts from, by transition-state theory with no tunnelling or recrossing. Every method takes r²SCAN+rVV10's prefactors, which treat the adatom alone, on a held slab, as a quantum harmonic oscillator. The prefactors haven't been checked against measurements, and an error of 0.1 eV in a barrier changes a rate 49-fold at 25 °C and 5.6-fold at 400 °C.", "hopping, in the easiest direction": {"prefactor": "1.1e13, 1.1e13, 1.1e13, 1.1e13 (from vibrations of 3.7, 8.2 and 10.1 THz at the site, and 2.4 and 11.7 THz across the saddle)", "r²SCAN+rVV10": "1.3e8, 1.3e9, 1.7e10, 7.1e10", "rev-vdW-DF2": "1.5e4, 8.9e5, 9.5e7, 1.3e9", "PBEsol": "7.1e3, 4.9e5, 6.2e7, 9.1e8", "HSE06": "8.7e7, 9.1e8, 1.3e10, 5.9e10", "fastest_over_slowest": "1.9e4, 2.6e3, 2.7e2, 78"}}, "routes_in_r²SCAN+rVV10": {"barrier for hopping, in the easiest direction": "Routes of this height span the whole plane. On the corrected potential one of them has 3 moves, of 1.6, 0.8 and 1.6 Å, and advances by (1.8, -3.2) Å."}, "sites_and_saddles_in_r²SCAN+rVV10": {"lowest site": {"place": "0.9 Å from the site above a chalcogen of the lower plane", "nearest_neighbours_A": "2 S at 2.12", "height_over_the_clean_slab's_outermost_atom_A": 1.39, "most_displaced_atom_of_the_slab": "Sn, by 0.33 Å", "adatom's_Bader_charge_e": 0.6, "adatom's_Hirshfeld_moment_muB": 0.03, "cell's_moment_muB": 0.5, "highest_filled_and_lowest_empty_level_at_the_sampled_k_points_from_the_vacuum_eV": {"HSE06+D3(BJ)": [-5.3, -5.12]}, "atoms_around_the_adatom_A": "P 0.00 0.00 0.00; S 0.78 1.46 -1.32; S -0.87 -1.40 -1.32; S 2.70 -1.56 -1.34; Sn -1.07 0.62 -3.19; S -2.83 1.63 -1.51; Sn 0.87 -2.59 -2.82; Sn 2.68 0.54 -2.82"}, "saddle of the hop": {"energy_over_the_lowest_site_eV": 0.291, "place": "0.8 Å from a bond's middle", "nearest_neighbours_A": "1 S at 2.01", "height_over_the_clean_slab's_outermost_atom_A": 1.6, "most_displaced_atom_of_the_slab": "Sn, by 0.22 Å", "adatom's_Bader_charge_e": 0.51, "adatom's_Hirshfeld_moment_muB": 0.6, "cell's_moment_muB": 1.0, "highest_filled_and_lowest_empty_level_at_the_sampled_k_points_from_the_vacuum_eV": {"r²SCAN+rVV10": [-5.54, -5.24], "HSE06+D3(BJ)": [-5.59, -5.04]}, "adatom's_rough_share_of_the_motion_along_the_path": 0.81, "atoms_around_the_adatom_A": "P 0.00 0.00 0.00; S -0.69 -0.98 -1.61; S 0.97 2.10 -1.60; S 2.88 -1.02 -1.58; Sn -0.81 1.15 -3.27; S -2.61 2.11 -1.67; Sn 1.10 -2.12 -3.11"}, "other site 1": {"energy_over_the_lowest_site_eV": 0.212, "place": "0.4 Å from the site above S", "nearest_neighbours_A": "1 S at 1.99", "height_over_the_clean_slab's_outermost_atom_A": 1.92, "most_displaced_atom_of_the_slab": "Sn, by 0.18 Å", "adatom's_Bader_charge_e": 0.5, "adatom's_Hirshfeld_moment_muB": 0.81, "cell's_moment_muB": 1.0, "highest_filled_and_lowest_empty_level_at_the_sampled_k_points_from_the_vacuum_eV": {"r²SCAN+rVV10": [-5.51, -5.27]}, "atoms_around_the_adatom_A": "P 0.00 0.00 0.00; S -0.37 0.21 -1.95; S 3.25 0.19 -1.96; S 1.46 -2.92 -1.96; Sn 1.53 -0.88 -3.55; S 1.48 3.40 -1.90; S -2.20 -2.99 -1.90; Sn -0.37 2.42 -3.42; Sn -2.28 -0.89 -3.42"}}, "in_the_other_searches": {"rev-vdW-DF2": {"lowest site": {"place": "the site above Sn", "nearest_neighbours_A": "2 S at 2.23, 1 Sn at 2.52", "size_of_the_adatom's_moment_muB": 0.0}, "saddle of the easiest hop": {"place": "0.7 Å from the site above Sn", "nearest_neighbours_A": "2 S at 2.14, 1 Sn at 2.98", "size_of_the_adatom's_moment_muB": 0.04}}, "PBEsol": {"lowest site": {"place": "the site above Sn", "nearest_neighbours_A": "2 S at 2.24, 1 Sn at 2.50", "size_of_the_adatom's_moment_muB": 0.0}, "saddle of the easiest hop": {"place": "0.7 Å from the site above Sn", "nearest_neighbours_A": "2 S at 2.14, 1 Sn at 2.91", "size_of_the_adatom's_moment_muB": 0.04}}}, "clean_surface": {"band_edges_on_a_Γ_centred_3x3_mesh_from_the_vacuum_eV": {"r²SCAN+rVV10": [-7.12, -5.16], "HSE06+D3(BJ)": [-7.41, -4.94]}, "the_same_at_the_k_points_of_the_adatom's_runs,_which_can_miss_the_edges": {"r²SCAN+rVV10": [-7.12, -5.16], "HSE06+D3(BJ)": [-7.41, -4.94]}}, "free_atom": {"moment_muB": {"r²SCAN+rVV10": 3.0, "rev-vdW-DF2": 3.0, "PBEsol": 3.0, "HSE06+D3(BJ)": 3.0}}, "notes_on_the_results": {"doubts": ["On the corrected potential, an endless route that avoids the lowest site has its top above that site by only 0.43 eV in PBEsol. So diffusion over long distances may need less than the barrier here, which includes leaving that site.", "In r²SCAN+rVV10 the lowest site has partly filled or nearly touching levels, so the energy and moment there may depend on the cell and the k-mesh, and no polaron was sought."]}, "run_times": ["r²SCAN+rVV10 scan of a sheet's lattice constant in the DFT code (3 atoms): 14 s on 8 vCPUs (AMD EPYC).", "r²SCAN+rVV10 relaxation of a clean slab (48 atoms): 58 s on 16 vCPUs (AMD EPYC).", "search for sites and paths on the learned potential PET-MAD-S v1.6.0 (49 atoms): 88 s on 8 vCPUs (AMD EPYC).", "r²SCAN+rVV10 single points that steer the search in the DFT code, 8 runs (49 atoms): 12 to 25 s each on one H100.", "search for sites and paths on the learned potential PET-OMat-S v1.0.0, corrected to the DFT points so far, 13 runs (49 atoms): 109 to 562 s each on 8 vCPUs (AMD EPYC, Intel Xeon).", "r²SCAN+rVV10 points that settle a minimum, and its search for lower states, in the DFT code, 3 runs (49 atoms): 23 to 40 s each on one H100.", "r²SCAN+rVV10 points that settle a saddle, and its search for lower states, in the DFT code, 4 runs (49 atoms): 35 to 129 s each on one H100.", "r²SCAN+rVV10 single point of a clean slab, with the search for lower states, in the DFT code (48 atoms): 44 s on 16 vCPUs (AMD EPYC).", "r²SCAN+rVV10 states of a free atom in the DFT code (1 atoms): 36 s on 8 vCPUs (AMD EPYC).", "r²SCAN+rVV10 single point of a clean slab, for its band edges, in the DFT code (48 atoms): 8 s on one H200.", "r²SCAN+rVV10 single points for the adatom's vibrations in the DFT code, 2 runs (49 atoms): 19 to 27 s each on one H100.", "rev-vdW-DF2 scan of a sheet's lattice constant in the DFT code (3 atoms): 21 s on 8 vCPUs (AMD EPYC).", "rev-vdW-DF2 relaxation of a clean slab, 2 runs (48 atoms): 14 to 67 s each on 16 vCPUs (AMD EPYC).", "rev-vdW-DF2 single point of a clean slab, with the search for lower states, in the DFT code (48 atoms): 38 s on 16 vCPUs (AMD EPYC).", "rev-vdW-DF2 states of a free atom in the DFT code (1 atoms): 26 s on 8 vCPUs (AMD EPYC).", "rev-vdW-DF2 points that settle a minimum, and its search for lower states, in the DFT code, 3 runs (49 atoms): 34 to 59 s each on one H100.", "rev-vdW-DF2 points that settle a saddle, and its search for lower states, in the DFT code, 5 runs (49 atoms): 39 to 48 s each on one H100.", "rev-vdW-DF2 single points that steer the search in the DFT code, 5 runs (49 atoms): 12 to 31 s each on one H100.", "PBEsol scan of a sheet's lattice constant in the DFT code (3 atoms): 15 s on 8 vCPUs (AMD EPYC).", "PBEsol relaxation of a clean slab, 2 runs (48 atoms): 8 to 37 s each on 16 vCPUs (AMD EPYC).", "PBEsol single point of a clean slab, with the search for lower states, in the DFT code (48 atoms): 32 s on 16 vCPUs (AMD EPYC).", "PBEsol states of a free atom in the DFT code (1 atoms): 12 s on 8 vCPUs (AMD EPYC).", "PBEsol points that settle a minimum, and its search for lower states, in the DFT code, 4 runs (49 atoms): 28 to 45 s each on one H100.", "PBEsol points that settle a saddle, and its search for lower states, in the DFT code, 5 runs (49 atoms): 29 to 61 s each on one H100.", "PBEsol single points that steer the search in the DFT code, 4 runs (49 atoms): 11 to 21 s each on one H100.", "HSE06+D3(BJ) single point of a clean slab, with the search for lower states, in the DFT code (48 atoms): 22 s on one H200.", "HSE06+D3(BJ) states of a free atom in the DFT code (1 atoms): 20 s on 8 vCPUs (AMD EPYC).", "HSE06+D3(BJ) single point of a clean slab, for its band edges, in the DFT code (48 atoms): 8 s on one H200.", "HSE06+D3(BJ) single points, with the search for lower states, in the DFT code (49 atoms): 46 s on one H100."]}